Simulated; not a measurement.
{"title": "A matched pair for the selective deposition of Mo: MoO₂Cl₂, with no inhibitor, on Mo(110) and on AlN", "precursor": "MoO₂Cl₂ [dichlorodioxomolybdenum]", "co-reactant": "H₂ [hydrogen]", "series": ["Selective deposition: each precursor, with no inhibitor, on two surfaces. The first is bare Mo(110), and the second is AlN(0001), with NH₂ on three in four of the top Al atoms and NH₃ on the rest", "Selective deposition: MoO₂Cl₂ [dichlorodioxomolybdenum], with no inhibitor, on two surfaces. The first is bare Mo(110), and the second is each member in turn"], "method": "Plane-wave PAW DFT, on periodic slabs. Learned potentials quenched any glass and proposed the poses and paths, and r²SCAN+rVV10 refined the lowest, so it gives the structures, bond lengths and charges. The other functionals' energies are single points on those structures, with hybrids only where the slab has a gap. A lower pose or path may exist, and only a few sorts of first reaction were searched.", "known_errors": "Such calculations failed our test of whether they predict a measured selectivity. A kinetic rule, which we fixed beforehand, turned their energies into a call of growth on one surface, on the other, or with no selectivity. It was right for 22 of 50 published cases (44%), where always saying “no selectivity” is right for 25. Of the 25 selective cases it got 6 and had 3 backwards, and it called 9 of the other 25 selective. Where all the functionals agreed it was right for 19 of 38. On 24 further cases it got 11, as does that same guess. This tests the slabs, the energies and that rule together, and says nothing of any one energy's accuracy. The simpler comparisons of rates that are given here weren't tested themselves, and neither they nor the methods' agreement should be read as a forecast of whether or where a film grows. Each surface is one small, ideal patch, which is taken to stay as it is. A rate is that of the most reactive site that was found, however scarce, so a face with few such sites can seem as reactive as one with many. Steps, grain boundaries, dirt, later reactions, the precursor's decomposition in the gas and the growth of nuclei are left out, so a ratio of first steps' rates isn't a film's selectivity. This method's transition states missed our check against measurements: r²SCAN+rVV10 put 18 of 19, mostly of small molecules on silicon and metals, lower against the gas than experiments do, and was off by 0.38 eV on average (76% of their mean size, or 3.7 decades in a rate at 250 °C), and rev-vdW-DF2 by 0.30 eV (59%). A second check judged r²SCAN+rVV10's mean errors by pass marks that we fixed beforehand. Its measurements are mostly of small molecules, and its desorptions mostly of weakly bound ones, near 200 K. The 55 free-energy barriers to desorption from metals were 22% off, mostly too high, which passes, but is no better than guessing one value for all (rev-vdW-DF2 was 30% off, mostly too low, and misses). Without Au and Ag r²SCAN+rVV10's error is 32%, which would miss. The 31 on bare oxides and graphite were 18% off, which passes (rev-vdW-DF2 was 29% off, and misses). The 20 prefactors of desorption were 1.5 decades off, mostly too high, which only just passes, but is no better than guessing one value for all. The 16 free-energy barriers to a first reaction on metals were 26% off, mostly too low, which misses (rev-vdW-DF2 was 26% off, mostly too low, and misses). The 14 free-energy barriers to a layer's decomposition on metals were 51% off, mostly too high, which misses, and is no better than guessing one value for all (rev-vdW-DF2 was 50% off, and misses). The worst was four times too high, in a perfect layer that left its fragments no free site, and 3 more layers gave no value. The 10 chances that a precursor reacts at a collision were 4.2 decades off, too high in 8, which misses, and is no better than guessing one value for all (rev-vdW-DF2 was 4.0 decades off, too high in 8, and misses). About half of those references are our estimates from the dose that saturates a face, whereas the calculation is for its best site. The 12 chances that H₂ or CH₄ reacts at a collision with a metal were 1.6 decades off, too high in 12, which passes (rev-vdW-DF2 was 1.0 decades off, too high in 10, and passes). The 43 full layers' densities were 27% off, which misses. On metals the outcome was right for 42 of 43 molecules that react on heating, and 18 of 27 that leave whole, which misses. Another 5 of its slowest cases hadn't ended. No rate was checked for a precursor of Mo, Ru or Hf, on a native oxide, or for any precursor on a layer.", "definitions": "Energies are electronic ones, in eV, with no zero-point term. A binding energy, a top and a reaction energy count from the surface and the molecule apart, and are negative where they lie lower. A reaction's top is its highest saddle, or what stands in for one, and its products may lie higher still. Its barrier is that top above the whole molecule's bound state, as it's given. No barrier was searched between that state and the gas or a path's start, so the desorption barrier is taken as the binding's size. A reaction's values are those of the site where its path was followed, and its product may lie lower at another. A table of the fastest reaction's rates takes each method's own fastest at each temperature. Where an earlier saddle is given, though, it does lie between the gas and the bound state, and the top is the highest after it. A star marks what is bound to the surface, and ·H a molecule or ligand that has taken up a hydrogen.", "rates": {"about": "Rates are by transition-state theory, from each named method's energies on r²SCAN+rVV10's structures, with a value for each temperature. The spread is the range of the methods' logarithms. rev-vdW-DF2 and optB88-vdW are close kin, so their agreement shows little. Gases are ideal, with their translation, rigid rotation, symmetry number and spin. Calculated vibrations are r²SCAN+rVV10's harmonic ones, of the whole molecule and of the surface's light atoms that it engages. A small imaginary one counts as real, and any under 50 cm⁻¹ is raised to that. Estimated vibrations come from a rule of ours, which turns a gas's rigid motions into soft vibrations and is fitted to calculated ones, so their prefactors are only typical ones. On 919 calculated states, most of them outside that fit, it misses the free energy's thermal part by 12% on average (about 13-fold in a rate at 280 °C), and by far more with bulky ligands, so it's shifted to match a like calculated state where there is one. Where H₂ meets a precursor's fragment, the estimate for a top or an added product is instead the median of the like calculated ones, which misses those by 7% on average. Every site is taken to cover 0.2 nm², to match the calculated one, to ignore its neighbours and to trap each molecule that strikes it while it's empty. Desorption follows from that by detailed balance. Where an earlier saddle lies between the gas and the bound molecule, desorption has to cross that too. “At once” marks a constant over kT/h, about 10¹³ s⁻¹, where this theory fails and no spread is given. A reaction's rate is how fast an unreacted site is converted for good, if that were its only reaction. A product can fall back until its by-product leaves, or until a further step uses it up, which is assumed to take a second. Only the time that a site spends unreacted is counted, so a rate can exceed that step's. A reaction with no barrier, whose product lies below the bound molecule, is taken straight from the gas, with no wait as that molecule, so its rate is an upper limit. An H atom that splits off an arriving molecule on a metal is assumed not to return. The rate includes the wait for a molecule, so it can't exceed the collisions, and methods that all reach that limit may still differ on the barrier. Tunnelling, other conformers and a weakly bound molecule's free gliding are left out, so the spread isn't the whole error. These are single steps on an ideal face, and not rates of growth.", "celsius": [250, 400, 550], "pressures_Pa": {"precursor": 10, "co-reactant": 100}}, "surfaces": {"Mo(110)": {"is": "bare Mo(110)", "work_function_eV": {"r²SCAN+rVV10": 4.74}}, "AlN": {"is": "AlN(0001), with NH₂ on three in four of the top Al atoms and NH₃ on the rest", "note": "The slab is undoped, so the field of the crystal's spontaneous polarisation isn't screened by carriers. Its lowest empty level lies at its back, which narrows its gap and can take an adsorbate's electron.", "slab's_band_edges_from_the_vacuum_eV": {"r²SCAN+rVV10": {"highest_filled": -5.23, "lowest_empty": -2.35}, "HSE06-D3(BJ)": {"highest_filled": -5.87, "lowest_empty": -2.41}}}}, "precursor_on_the_clean_surfaces": {"Mo(110)": {"cell": "1.12 nm², 64 atoms before the gas, 3×3 k-points and 540 eV", "doubts": ["Some of these results are doubtful; see the notes after them."], "whole_molecule": {"held_by": "4 bonds between its Mo and the face's Mo, 4 bonds between its O and the face's Mo and 5 bonds between its Cl and the face's Mo", "shortest_distances_Å": {"its Mo to the face's Mo": 2.39, "its O to the face's Mo": 1.91, "its Cl to the face's Mo": 2.51}, "its_most_stretched_bond": "Mo–Cl, by 27%", "bader_charge_of_the_bound_molecule_e": -2.42, "binding_energy_eV": {"r²SCAN+rVV10": -5.06, "rev-vdW-DF2": -4.54, "optB88-vdW": -4.52, "spread": "0.54 eV (11%)"}, "vibrations": "calculated", "desorption": {"log10_prefactor_per_second_at_400_C": 17.6, "log10_rate_constant_per_second": {"r²SCAN+rVV10": [-30.1, -19.5, -12.7], "rev-vdW-DF2": [-25.1, -15.5, -9.5], "optB88-vdW": [-24.9, -15.4, -9.4], "spread": [5.2, 4.1, 3.3]}}}, "fastest_reaction_by_r²SCAN+rVV10_at_400_C": {"equation": "MoO₂Cl₂ → MoO₂Cl* + Cl*", "doubts": ["Some of these results are doubtful; see the notes after them."], "sort": "scission of its Mo–Cl bond", "bader_charge_of_the_gas's_atoms_at_its_end_e": -2.71, "reaction_energy_eV": {"r²SCAN+rVV10": -5.98, "rev-vdW-DF2": -5.35, "optB88-vdW": -5.3, "spread": "0.68 eV (11%)"}, "vibrations": "calculated", "notes_on_the_results": {"doubts": ["No barrier was found on the path to its product, so its rate is an upper limit.", "Its reaction energy is that of a lower form of the product, to which no way was calculated."]}}, "other_reactions": [{"equation": "MoO₂Cl₂ → MoOCl* + O* + Cl*, in which further bonds part too", "doubts": ["Some of these results are doubtful; see the notes after them."], "r²SCAN+rVV10": {"reaction_energy_eV": -6.15}, "notes_on_the_results": {"doubts": ["Another proposed path, which might be lower, came to nothing in DFT.", "One of its bonds parts where no saddle was located, so its saddle is that of another stage.", "Bonds other than its own changed too, and the energies include that."]}}], "notes_on_the_results": {"doubts": ["The bound molecule has a bond far longer than in the gas (Mo–Cl, by 27%), so it's only loosely called whole.", "The single point of the bound molecule has a force of 0.18 eV/Å, where the run that made its structure had 0.02. That run had no spin, and the single point has moments."]}}, "AlN": {"cell": "1.00 nm², 144 atoms before the gas, 1×1 k-points and 540 eV", "doubts": ["Some of these results are doubtful; see the notes after them."], "whole_molecule": {"held_by": "1 bond between its Mo and the face's N, 3 hydrogen bonds between its O and the face's H and 3 hydrogen bonds between its Cl and the face's H", "shortest_distances_Å": {"its Mo to the face's N": 1.78, "its O to the face's H": 1.53, "its Cl to the face's H": 2.18}, "its_most_stretched_bond": "Mo–Cl, by 15%", "bader_charge_of_the_bound_molecule_e": -0.87, "binding_energy_eV": {"r²SCAN+rVV10": -0.87, "rev-vdW-DF2": -0.64, "optB88-vdW": -0.75, "HSE06-D3(BJ)": -1.11, "ωB97M-V": -0.66, "spread": "0.47 eV (54%)"}, "vibrations": "calculated and estimated", "desorption": {"log10_prefactor_per_second_at_400_C": 13.4, "log10_rate_constant_per_second": {"r²SCAN+rVV10": [9.6, 10.4, 11.0], "rev-vdW-DF2": [9.9, 10.7, 11.2], "optB88-vdW": [9.8, 10.6, 11.1], "HSE06-D3(BJ)": [8.7, 9.8, 10.5], "ωB97M-V": [8.6, 9.7, 10.3], "spread": [1.3, 1.0, 0.9]}}}, "fastest_reaction_by_r²SCAN+rVV10_at_400_C": {"equation": "N–H* + MoO₂Cl₂ → N–MoO₂Cl* + HCl", "doubts": ["Some of these results are doubtful; see the notes after them."], "sort": "exchange of its Cl with the face's N–H", "lengths_at_its_top_Å": {"N–H, parting": 1.03, "Mo–Cl, parting": 2.46, "Mo–N, forming": 2.08}, "reaction_energy_with_the_by_product_in_the_gas_eV": {"r²SCAN+rVV10": -0.24, "rev-vdW-DF2": -0.18, "optB88-vdW": -0.26, "HSE06-D3(BJ)": -0.52, "ωB97M-V": -0.23, "spread": "0.34 eV (142%)"}, "the_same_with_the_product_settled_to_a_lower_form_which_the_rates_do_not_use_eV": {"r²SCAN+rVV10": -0.38, "rev-vdW-DF2": -0.3, "optB88-vdW": -0.39, "HSE06-D3(BJ)": -0.65, "ωB97M-V": -0.42, "spread": "0.35 eV (92%)"}, "desorption_barrier_of_the_by_product_eV": {"r²SCAN+rVV10": 0.94, "rev-vdW-DF2": 0.84, "optB88-vdW": 0.87, "HSE06-D3(BJ)": 1.0, "ωB97M-V": 0.77, "spread": "0.23 eV (24%)"}, "vibrations": "calculated", "log10_prefactor_per_second_at_400_C": 13.4, "notes_on_the_results": {"doubts": ["Its saddle is very loose, or another motion's.", "At its path's end the HCl has given its proton to another atom, so its desorption energy includes its forming again.", "A path with a saddle 0.17 eV lower was passed over, for its poorer product or its other stages."]}}, "other_reactions": [{"equation": "N–H* + MoO₂Cl₂ → N–MoOCl₂(OH)*", "doubts": ["Some of these results are doubtful; see the notes after them."], "r²SCAN+rVV10": {"earlier_saddle_on_the_way_to_the_bound_molecule_eV": -0.45, "reaction_energy_eV": -1.07}, "notes_on_the_results": {"doubts": ["At 400 °C its product mostly falls back.", "The bound molecule, or a like form of it, lies on its path, past a saddle at -0.45 eV in r²SCAN+rVV10. That saddle counts in the rate from the gas and in desorption, though another way in might be lower. The top that is given is the highest after it, and its vibrations are estimated.", "Its reaction energy is that of a lower form of the product, to which no way was calculated."]}}], "notes_on_the_results": {"doubts": ["2 of the face's protons moved to, or well towards, another atom under the bound molecule. The binding includes that, and no barrier to it was searched for."]}}}, "co_reactant_on_the_clean_surface": {"Mo(110)": {"cell": "1.12 nm², 64 atoms before the gas, 3×3 k-points and 510 eV", "whole_molecule": {"held_by": "2 bonds between its H and the face's Mo", "shortest_distances_Å": {"its H to the face's Mo": 1.88}, "its_most_stretched_bond": "H–H, by 17%", "bader_charge_of_the_bound_molecule_e": -0.17, "binding_energy_eV": {"r²SCAN+rVV10": -0.5, "rev-vdW-DF2": -0.4, "optB88-vdW": -0.35, "spread": "0.15 eV (30%)"}, "vibrations": "calculated", "desorption": {"log10_prefactor_per_second_at_400_C": 14.4, "log10_rate_constant_per_second": {"r²SCAN+rVV10": [10.2, 11.2, 11.7], "rev-vdW-DF2": [11.1, 11.9, 12.3], "optB88-vdW": [11.6, 12.3, 12.6], "spread": [1.4, 1.1, 0.9]}}}, "fastest_reaction_by_r²SCAN+rVV10_at_400_C": {"equation": "H₂ → H* + H*", "doubts": ["Some of these results are doubtful; see the notes after them."], "sort": "scission of its H–H bond", "lengths_at_its_top_Å": {"H–H, parting": 1.06}, "bader_charge_of_the_gas's_atoms_at_its_end_e": -0.98, "barrier_eV": {"r²SCAN+rVV10": 0.05, "rev-vdW-DF2": 0.07, "optB88-vdW": 0.08, "spread": "0.03 eV"}, "top_eV": {"r²SCAN+rVV10": -0.45, "rev-vdW-DF2": -0.34, "optB88-vdW": -0.27, "spread": "0.18 eV (40%)"}, "reaction_energy_eV": {"r²SCAN+rVV10": -1.62, "rev-vdW-DF2": -1.41, "optB88-vdW": -1.33, "spread": "0.29 eV (18%)"}, "vibrations": "calculated", "log10_prefactor_per_second_at_400_C": 13.0, "notes_on_the_results": {"doubts": ["By r²SCAN+rVV10 at 400 °C its H could return within a second, so its rate holds only if that H is carried off."]}}, "log10_rate_of_the_fastest_reaction_per_site_per_second": {"r²SCAN+rVV10": [6.2, 6.2, 6.1], "rev-vdW-DF2": [6.2, 6.1, 6.0], "optB88-vdW": [6.2, 6.0, 5.9], "spread": [0.0, 0.2, 0.2]}}}, "co_reactant_on_what_the_precursor_leaves_at_250_C": {"AlN": {"cell": "1.00 nm², 147 atoms before the gas, 1×1 k-points and 540 eV", "whole_molecule": {"held_by": "no bond or hydrogen bond, going by distances", "shortest_distances_Å": {"its H to the face's O": 2.71}, "bader_charge_of_the_bound_molecule_e": 0.0, "binding_energy_eV": {"r²SCAN+rVV10": -0.09, "rev-vdW-DF2": -0.09, "optB88-vdW": -0.11, "HSE06-D3(BJ)": -0.1, "ωB97M-V": -0.11, "spread": "0.02 eV"}, "vibrations": "calculated", "desorption": {"log10_prefactor_per_second_at_400_C": 12.4, "log10_rate_constant_per_second": {"r²SCAN+rVV10": [12.6, 12.6, 12.5], "rev-vdW-DF2": [12.7, 12.6, 12.6], "optB88-vdW": [12.4, 12.4, 12.4], "HSE06-D3(BJ)": [12.5, 12.5, 12.5], "ωB97M-V": [12.5, 12.5, 12.4], "spread": [0.3, 0.2, 0.2]}}}, "fastest_reaction_by_r²SCAN+rVV10_at_400_C": {"equation": "MoO₂Cl* + H₂ → MoHO₂* + HCl", "doubts": ["Its top is the highest structure on the lowest way through all that DFT's search calculated, and may be no true saddle.", "Some of these results are doubtful; see the notes after them."], "sort": "transfer of its hydrogen to the fragment's Cl", "lengths_at_its_top_Å": {"H–H, parting": 1.12, "Mo–Cl, parting": 2.41, "Mo–H, forming": 2.04}, "barrier_eV": {"r²SCAN+rVV10": 1.5, "rev-vdW-DF2": 1.53, "optB88-vdW": 1.63, "HSE06-D3(BJ)": 1.47, "ωB97M-V": 1.8, "spread": "0.33 eV (22%)"}, "top_eV": {"r²SCAN+rVV10": 1.4, "rev-vdW-DF2": 1.44, "optB88-vdW": 1.52, "HSE06-D3(BJ)": 1.36, "ωB97M-V": 1.7, "spread": "0.34 eV (24%)"}, "reaction_energy_with_the_by_product_in_the_gas_eV": {"r²SCAN+rVV10": 1.69, "rev-vdW-DF2": 1.62, "optB88-vdW": 1.68, "HSE06-D3(BJ)": 1.56, "ωB97M-V": 1.45, "spread": "0.24 eV (14%)"}, "the_same_with_the_product_settled_to_a_lower_form_which_the_rates_do_not_use_eV": {"r²SCAN+rVV10": 1.57, "rev-vdW-DF2": 1.49, "optB88-vdW": 1.57, "HSE06-D3(BJ)": 1.43, "ωB97M-V": 1.38, "spread": "0.19 eV (12%)"}, "vibrations": "calculated", "log10_prefactor_per_second_at_400_C": 9.3, "notes_on_the_results": {"doubts": ["An approximate top stands in for its transition state, so its rate is rough.", "A stretch of that way, between two like minima, has no located saddle, and a higher one may lie there.", "At its path's end the HCl has given its proton to another atom, so its desorption energy includes its forming again."]}}, "log10_rate_of_the_fastest_reaction_per_site_per_second": {"r²SCAN+rVV10": [-11.1, -8.0, -6.0], "rev-vdW-DF2": [-11.5, -8.3, -6.2], "optB88-vdW": [-12.2, -8.8, -6.7], "HSE06-D3(BJ)": [-10.7, -7.7, -5.8], "ωB97M-V": [-13.9, -10.2, -7.8], "spread": [3.2, 2.5, 2.0]}, "other_reactions": [{"equation": "MoO₂Cl* + H₂ → MoHOCl(OH)*", "r²SCAN+rVV10": {"top_eV": 1.45, "reaction_energy_eV": 0.76}, "notes_on_the_results": {"doubts": ["At 400 °C its product mostly falls back."]}}]}}, "comparison": {"about": "These are calculated steps on ideal slabs, and no forecast of whether or where a film grows, even where the methods agree. A rule that we built on such steps called 22 of 50 published cases of selective deposition rightly (44%), where always saying “no selectivity” gets 25. What follows comes from the same states as the rates above. The precursor's uptake is how often an empty site gains it for at least a second. Where the bound molecule stays that long, every collision is assumed to count, less any that a calculated saddle before that state turns back. Otherwise it's the collisions times the chance of its likeliest reaction that leaves its central atom there. It has a range where a product can fall back or carry that atom off, or where the whole molecule, if it ignored its neighbours, would fill most sites but leaves within a second, as the further step that uses that state up takes a second or no time. Where r²SCAN+rVV10 has a by-product leave within that second, its calculated exit is the further step, and gives no range.", "log10_of_the_precursor's_uptake_on_Mo(110)_over_that_on_AlN": {"r²SCAN+rVV10": ["2.1 to 5.4", "2.9 to 5.5", "3.4 to 5.5"], "rev-vdW-DF2": ["3.9 to 7.1", "4.4 to 6.8", "4.6 to 6.6"], "optB88-vdW": ["3.0 to 6.0", "3.7 to 5.9", "4.0 to 5.9"], "spread": [1.8, 1.5, 1.2]}, "at_400_C": "By r²SCAN+rVV10, on Mo(110) the precursor binds by 5.1 eV and stays, and is assumed to be taken up at every collision, which is an upper limit, as any barrier on its way in is left out. On Mo(110) its bound state already has a bond far longer than in the gas, and so is partly reacted. On AlN the precursor is taken up by reacting (N–H* + MoO₂Cl₂ → N–MoO₂Cl* + HCl), at about 10^-1 s⁻¹, or at about 10^1 s⁻¹ if the product of another path (N–H* + MoO₂Cl₂ → N–MoOCl₂(OH)*), which can fall back, is used up at once. On AlN part of that reaction's way has no calculated top, so the rate may be too high. On AlN that reaction may have an easier way than the one that is given, so the rate may be too low. Its calculated uptake is at least tenfold faster on Mo(110) by all 3 methods."}, "run_times": {"about": "Measured hours of all the calculations that this pair draws on, most of which other records share. A card is a GPU.", "programs": ["dft", "dft", "PET-MAD-S 1.6.0", "simple-dftd3 1.7"], "r²SCAN+rVV10": {"core_hours": 290.27, "card_hours": 0.24}, "rev-vdW-DF2": {"core_hours": 25.28}, "optB88-vdW": {"core_hours": 20.58}, "HSE06-D3(BJ)": {"core_hours": 8.52, "card_hours": 0.06}, "ωB97M-V": {"core_hours": 37.17, "card_hours": 0.1}, "searches, and other runs": {"core_hours": 159.09, "card_hours": 0.16}}}